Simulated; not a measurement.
{"formula": "W2N", "space_group": "P6_3/mmc", "property": "optical response and colour of a metal", "method": {"name": "r²SCAN", "program": "dft", "known_error": "In our tests on 21 metals, its reflectance near 633 nm missed the measured one by 4 percentage points in the median, but by 19 to 28 in copper, TiN and AuAl₂, and in an earlier test by 38 in VN."}, "notes": ["The spectrum is that of independent particles, without local fields or spin–orbit coupling. The free electrons' damping isn't calculated, but taken as 0.1 eV. The transitions between bands are smeared by 0.1 eV, and their lifetimes, which would smooth peaks and dips, are left out.", "A reflectance is a flat surface's at normal incidence, and the colour is that of its mirror reflection in daylight. They and ε are means over polarisations. The film is free-standing and has that mean ε, and the sunlight is AM1.5G. The sphere is far smaller than the wavelength, and a value for a range is a mean over photon energy. The dip is the lowest clear local minimum from 390 to 750 nm, and its place is only rough.", "The lowest plasmon is taken as the first energy at which ε₁ rises through zero with an ε₂ under 2, or under 5 if that zero is sharp."], "structure": {"cell": {"a": 2.85, "c": 10.33}, "sites": [["W", "4f", "1/3", "2/3", 0.6118], ["N", "2c", "1/3", "2/3", 0.25]], "relaxed_in": "r²SCAN", "starting_structure": "a calculated one from the Alexandria database"}, "values": {"unscreened_plasma_energy_of_free_electrons_eV": 5.59, "least_unscreened_plasma_energy_over_polarisations_eV": 5.48, "polarisation_of_plasmon_and_onset": "none, as they are those of the mean ε", "lowest_plasmon_eV": null, "interband_onset_eV": null, "reflectance_percent": {"450 nm": 41, "550 nm": 46, "633 nm": 49, "650 nm": 50}, "permittivity_at_633_nm": {"ε1": 4.7, "ε2": 20}, "dip_in_reflectance": {"wavelength_nm": 430, "reflectance_percent": 40}, "interband_ε2": {"0.5 eV": 14, "0.75 eV": 13, "1 eV": 14, "1.25 eV": 15, "1.5 eV": 14, "2 eV": 18, "3 eV": 12, "5 eV": 17}, "colour_CIELAB": {"L*": 74, "a*": 1, "b*": 5, "C*": 5}, "sunlight_absorbed_by_an_opaque_piece_percent": 48, "daylight_through_a_10_nm_film_percent": 27, "width_of_hyperbolic_range_eV": 0.0, "absorption_of_a_small_sphere_in_water_um2_per_um3": {"400 to 700 nm": 11, "700 to 1350 nm": 6.6}, "mean_interband_ε2_from_800_to_2500_nm": 14}, "ground_state": {"method": "r²SCAN", "program": "dft", "energy_above_hull_meV_per_atom": 72, "magnetic_order": "none"}, "notes_on_the_results": {"notes": ["The free electrons' plasma energy is 5.59 eV (5.5 across c and 5.8 along c). The mean ε₁ first rises through zero at 1.15 eV, but with an ε₂ of 17 that is too damped to count as a plasmon. The mean ε has no plasmon up to 24 eV.", "Up to 8 eV, the mean ε₂ of the transitions between bands has local peaks of 23 at 1.8 eV, 18 at 3.7 eV and 18 at 4.8 eV. It is already over 1 at 0.3 eV, the lowest energy that is looked at, so no onset is given.", "At 633 nm, by axis, ε is 7.7 + 15i across c and −1.1 + 29i along c. Depending on the polarisation, it reflects 44% across c and 60% along c, a contrast of 17 points by the unrounded values.", "Between 0.5 and 5 eV, a small sphere of it in water absorbs with its most prominent peak at 2.72 eV, where its cross-section for each volume is 14 μm² per μm³ and ε is 4.5 + 13i for the polarisation that absorbs most. By 5 eV that cross-section has risen further, to 27. The sphere's plasmon needs ε₁ near −3.5 and a small ε₂.", "From 6.73 eV to 7.45 eV, ε₁ is negative for one polarisation and positive for another, and that is the widest of several such stretches. But to count as hyperbolic it has to be larger in size than ε₂ in both, and no such range is 0.05 eV wide. Within that stretch it comes nearest at 7.16 eV, where ε is −3.4 + 9.5i across c and 1.5 + 11i along c."]}, "run_times": {"this_property": ["r²SCAN single point with independent-particle optics (6 atoms, 1,125 k-points, 44 empty bands): 9.0 min on 4 vCPUs (AMD EPYC)."]}}